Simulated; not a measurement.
{"formula": "Mg(NO3)2", "space_group": "Pa-3", "property": "Seebeck coefficient against doping and temperature", "of": {"carriers": "electrons"}, "method": {"name": "Boltzmann equation at a constant relaxation time, on r²SCAN's bands with spin–orbit coupling", "program": "The DFT code and BoltzTraP2 26.3.1", "known_error": "In our only tests with gaps over 1 eV in r²SCAN, on three oxides and TiCoSb, whose gaps reach 2.2 eV, it fell short of all 14 measured coefficients, typically by a third."}, "notes": ["BoltzTraP2 interpolated the bands from 11 k-points that symmetry leaves distinct, and misses further points near the edges by about 3 meV.", "Each mass is that of one parabolic band with as many electrons and the same conductivity or Seebeck coefficient.", "While one sign of carrier conducts, the coefficient depends on how the relaxation time changes with energy, and not on its length. The second set of values has scattering in proportion to the density of states, which in doped crystals missed measurements by more, nearly always falling short, and sometimes had the wrong sign.", "Doping only moves the Fermi level in the static crystal's bands, which is crude at 10²¹ per cm³. Phonon drag and polarons are left out, and whether the crystal can be so doped or so heated isn't calculated.", "The remaining notes are on the crystal's structure and ground state.", "The gap in r²SCAN is typically 20 to 30% too narrow, by our tests."], "caution": "Some of these results are doubtful; see the notes after them.", "structure": {"cell": {"a": 7.552}, "sites": [["Mg", "4a", 0, 0, 0], ["N", "8c", 0.3227, 0.3227, 0.3227], ["O", "24d", 0.0617, 0.705, 0.3243]], "relaxed_in": "r²SCAN", "starting_structure": "a calculated one from the Materials Project"}, "values": {"net_doping_per_cm3": [1e+18, 1e+19, 1e+20, 1e+21], "seebeck_coefficient_microvolt_per_K": {"300 K": [-853, -654, -456, -254], "600 K": [-883, -684, -486, -286], "900 K": [-901, -702, -504, -304]}, "seebeck_coefficient_with_scattering_by_density_of_states_microvolt_per_K": {"300 K": [-890, -692, -494, -296], "600 K": [-932, -734, -535, -336], "900 K": [-939, -741, -542, -343]}, "conductivity_over_relaxation_time_1e18_per_ohm_m_s": {"300 K": [0.00073, 0.0073, 0.072, 0.69], "600 K": [0.00043, 0.0043, 0.043, 0.41], "900 K": [0.00032, 0.0032, 0.032, 0.31]}, "fermi_level_above_the_conduction_band_bottom_eV": {"300 K": [-0.23, -0.17, -0.11, -0.04], "600 K": [-0.48, -0.36, -0.24, -0.12], "900 K": [-0.74, -0.56, -0.38, -0.2]}, "conductivity_mass_in_electron_masses": {"300 K": [39, 39, 39, 41], "600 K": [65, 65, 66, 68], "900 K": [89, 89, 89, 91]}, "seebeck_mass_in_electron_masses": {"300 K": [16, 16, 16, 15], "600 K": [10, 10, 10, 9.8], "900 K": [7.8, 7.8, 7.8, 7.6]}, "highest_power_factor_over_relaxation_time_1e10_W_per_m_K2_s": {"300 K": 4.5, "600 K": 3.4, "900 K": 2.9}, "doping_at_that_power_factor_per_cm3": {"300 K": 1e+21, "600 K": 1e+21, "900 K": 1e+21}, "seebeck_coefficient_at_that_power_factor_microvolt_per_K": {"300 K": -254, "600 K": -286, "900 K": -304}, "gap_of_these_bands_eV": 4.42}, "ground_state": {"method": "r²SCAN", "program": "dft", "energy_above_hull_meV_per_atom": 0, "magnetic_order": "none"}, "notes_on_the_results": {"notes": ["The electrons are so heavy that they may hop rather than move in bands, which the calculation assumes.", "The bands have a gap of 4.42 eV, against a gap of 4.42 eV without spin–orbit coupling.", "Within 0.3 eV of their bottom, the conduction bands have minima at X (one valley, shared by 2 bands), at M (one valley, 0.02 eV higher), at M (3 valleys, 0.03 eV higher), at Γ (one valley, shared by 2 bands, 0.08 eV higher) and further off at other points. Valleys with a barrier of under 15 meV between them count as one.", "The highest power factor is sought among the dopings of 10¹⁷ to 10²¹ per cm³ that give the coefficient the carriers' own sign, and leave the Fermi level within 0.5 eV of the gap. At 300, 600 and 900 K it is still rising at one of those limits.", "The remaining notes are on the crystal's structure and ground state.", "An estimate puts this formula's other structure higher. It rests on a stored DFT result in the DFT code's r²SCAN+rVV10, shifted by a fit to the scale of the DFT code's r²SCAN. Only the shift depends on a structure that a learned potential relaxed."]}, "run_times": {"this_property": ["r²SCAN+SOC single point with band energies, 2 runs (36 atoms, 3×3×3 k-mesh): 21 s (bands at 11 k-points) and 45 s (bands at 32 k-points) on 16 vCPUs (Intel Xeon).", "BoltzTraP2, band interpolation and Boltzmann transport (36 atoms, 28 bands, 11 irreducible k-points): 5 s on 4 vCPUs (AMD EPYC).", "BoltzTraP2, band interpolation and search for valleys (36 atoms, 28 bands, 11 irreducible k-points): 2 s on 4 vCPUs (AMD EPYC).", "Together these used 18 vCPU-minutes."]}}